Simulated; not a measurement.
{"step": "CH3CH2C* → CH3CHC* + H*", "face": "β-Mo₂N(001)", "about": "Part of a network of reactions for the thermal atomic layer deposition of Mo2N on itself. The slab was cut from the crystal at rev-vdW-DF2's lattice (a = 4.244, c = 7.987 Å), and is 10.3 Å thick, with its lowest 67% of atoms held and Mo and N outermost. In rev-vdW-DF2 it had the lowest surface energy of 12 endings with the film's own formula, of 8 low-index faces that aren't polar, each in its smallest cell. In rev-vdW-DF2's tests of this slab with Cl, CO and an adatom, a finer k-mesh than the energies' moved an energy of adsorption by up to 0.03 eV (1.3%), a wider cell (where the site was the same) by 0.01 eV (0.4%), and more held layers by 0.01 eV (0.6%), where the percentages are of those energies' mean size. In rev-vdW-DF2 3.5% of the bulk crystal's phonon modes are imaginary, down to 125i cm⁻¹, so it may distort, though this slab didn't. By that functional's static energies this ending would take up more N wherever the film is stable, so a lone fragment here binds to a face that would probably be partly covered. Vibrations are taken on a rigid slab, so by the reduced mass the stretch of a bond to one of its N, other than H's, can be a quarter or more too low. The film is taken to be this form of the crystal, though it may grow in another, or be amorphous.", "method": "Plane-wave PAW DFT in our DFT code. rev-vdW-DF2 made the structures and vibrations, from starts that learned potentials proposed, and r²SCAN+rVV10, optB88-vdW and RPBE are single points on those structures. optB88-vdW is close kin to rev-vdW-DF2, so their agreement shows little, and RPBE has no dispersion, so it binds large fragments too weakly. A star marks what is adsorbed. Each fragment is alone in its cell on a clean face, where a film that grows is crowded and rough. Energies are electronic, with no zero-point energy unless they say so. The slab is Mo72N36, with its lowest 72 atoms held, in a cell of 1.08 nm² by 27.5 Å, with a dipole correction. Its k-mesh is 2×2 shifted for structures and 3×3 shifted for energies, which are extrapolated from a Gaussian smearing of 0.2 eV. Each energy had a search for lower electronic states. rev-vdW-DF2's also tested for a magnet, and the other methods have spin only where it found one. Wavenumbers are with the slab held still, so by the reduced mass the stretch of a bond to one of its atoms is too low, by up to about half where that atom is much the lighter. Reactants and products are each at their lowest found, and apart, from runs that aren't among those timed here. Atoms count as bonded within 1.22 times the sum of their covalent radii plus 0.1 Å, and hollows of different stacking aren't told apart.", "search": "The learned potential PET-MAD began 18 scans and 40 guesses with the bonds half made, and refined the lowest, which it also tried at 24 other places. Another learned potential climbed from 32 copies of the lowest tops. DFT tried 2 of the lowest paths, and a lower one may exist. Moves between sites and conformers are taken to be faster than the step. One calculator jumped between all these structures, which is the likely cause of any warning on its trajectory's energy.", "known_errors": ["Against 15 barriers of small molecules on Ru, Rh, Ir and NiAl, derived from measurements (three are those of functionals that match molecular beams, one of them RPBE), the mean absolute error was 0.41 eV (46% of the mean size) in rev-vdW-DF2, 0.50 (55%) in r²SCAN+rVV10, 0.35 (39%) in optB88-vdW and 0.16 (18%) in RPBE. On average rev-vdW-DF2 put the 7 from the gas 0.56 eV (77%) too low, the 5 splittings on the surface 0.29 eV (31%) too low and the 3 recombinations 0.28 eV (22%) too high. In rev-vdW-DF2, 29 differences between them of over 0.2 eV (0.87 on average) were 58% off, and 86% had the right sign. So rev-vdW-DF2 missed our pass mark (0.2 eV and 25%, with differences under 50% off and 85% right in sign). RPBE met it. Trends between faces are barely tested. No measured case had a halogen, a precursor or a large ligand, or was on Mo or a silicide.", "A random 162 steps were searched again on PET-MAD alone, about three times as hard and from another seed. In rev-vdW-DF2 its top was over 0.1 eV lower (about 14% of a typical barrier) in 24, and that much higher in 11. Only 10 of the lower ones were converged saddles that lead to the products, and those were at most 0.5 eV lower.", "As a test of the program alone, VASP made r²SCAN+rVV10 single points on the same structures for 1099 steps of smaller fragments without spin. Its barriers differed from our DFT code's by a mean 0.004 eV (0.6% of their mean size), and by at most 0.03."], "outcome": "The top is a saddle that was converged on DFT's forces, with a negative curvature along its mode. DFT relaxations from its two sides gave the structures before and after it. Those could stop at 0.05 eV/Å, so either may be a shelf and no true minimum.", "top_above_the_reactants_eV": {"rev-vdW-DF2": 0.34, "r²SCAN+rVV10": 0.37, "optB88-vdW": 0.36, "RPBE": 0.39, "range": "0.05 eV, 14% of their mean size (0.03 eV without RPBE)"}, "reaction_energy_eV": {"rev-vdW-DF2": -0.17, "r²SCAN+rVV10": -0.14, "optB88-vdW": -0.12, "RPBE": -0.09, "range": "0.08 eV, 62% of their mean size (0.05 eV without RPBE)", "signs": "agree"}, "rates": {"about": "By transition-state theory, at kT/h over the highest in free energy of the top and the two sides, with no tunnelling, diffusion or count of equivalent paths. Where two fragments meet, a constant is per site, and is to be multiplied by both coverages. The adsorbate's atoms vibrate harmonically on a rigid slab, with imaginary modes and those under 50 cm⁻¹ raised to that, which understates the entropy of what is loosely bound.", "°C": [200, 300, 400], "forward": {"rev-vdW-DF2_zero_point_change_to_the_top_eV": -0.12, "rev-vdW-DF2_prefactor_over_the_top_at_300_°C_per_s": "7.5e+12", "log10_rate_constant_per_s": {"rev-vdW-DF2": [10.4, 10.9, 11.3], "r²SCAN+rVV10": [10.2, 10.7, 11.1], "optB88-vdW": [10.3, 10.8, 11.2], "RPBE": [10.0, 10.5, 10.9], "range": [0.4, 0.4, 0.4], "range_without_RPBE": [0.2, 0.2, 0.2]}}, "backward": {"rev-vdW-DF2_zero_point_change_to_the_top_eV": 0.05, "rev-vdW-DF2_prefactor_over_the_top_at_300_°C_per_s": "5.6e+12", "log10_rate_constant_per_s": {"rev-vdW-DF2": [6.7, 7.8, 8.5], "r²SCAN+rVV10": [6.8, 7.9, 8.6], "optB88-vdW": [7.2, 8.1, 8.8], "RPBE": [7.2, 8.2, 8.9], "range": [0.5, 0.4, 0.4], "range_without_RPBE": [0.5, 0.3, 0.3]}}}, "in_rev-vdW-DF2": {"apart": {"CH3CH2C*": "C to 4 Mo; C to 1 Mo; H to 1 Mo", "CH3CHC*": "C to 4 Mo; C to 1 Mo", "H*": "H to 4 Mo"}, "along_the_path": {"before": {"eV_against_the_top_on_the_structures_mesh": -0.35, "parting_C2–H3_Å": 1.18, "bonded": "C to 4 Mo; C to 1 Mo; H to 1 Mo"}, "top": {"eV_against_the_top_on_the_structures_mesh": 0.0, "parting_C2–H3_Å": 1.74, "bonded": "C to 4 Mo; C to 1 Mo; H to 1 Mo"}, "after": {"eV_against_the_top_on_the_structures_mesh": -0.53, "parting_C2–H3_Å": 3.62, "bonded": "C to 4 Mo; C to 1 Mo; H to 4 Mo"}}, "at_the_top": {"bonds_to_the_slab_Å": {"C1–Mo(s)": [2.2, 2.22, 2.25, 2.31], "C2–Mo(s)": [2.39], "H3–Mo(s)": [1.76]}, "own_bonds_Å": {"C1–C2": 1.44, "C2–H4": 1.1, "C2–C5": 1.52, "C5–H6": 1.1, "C5–H7": 1.1, "C5–H8": 1.1}, "bader_charge_e": -1.1, "bader_charges_e": {"C1": -0.86, "C2": -0.08, "H3": -0.2, "H4": 0.02, "C5": 0.03, "H6": -0.01, "H7": 0.01, "H8": 0.01}, "work_function_eV": {"clean": 4.15, "with_it": 3.91}, "d_band_centre_of_the_bonded_atoms_when_clean_eV": -0.3, "largest_move_of_a_slab_atom_Å": 0.18, "wavenumbers_cm-1": "683i 114 132 184 262 299 368 497 548 643 887 958 1027 1054 1165 1319 1350 1420 1432 1719 2922 2943 2981 3001", "structure_Å": "C1 0.00 0.00 0.77; C2 -0.59 -0.63 1.93; H3 -1.82 -1.78 1.47; H4 -0.02 -1.43 2.41; C5 -1.44 0.15 2.91; H6 -2.11 0.87 2.41; H7 -2.06 -0.51 3.54; H8 -0.77 0.73 3.58; Mo(s) 1.46 1.48 -0.24; Mo(s) -1.42 -1.38 -0.19; Mo(s) 1.48 -1.30 -0.26; Mo(s) -1.31 1.52 -0.26"}}, "run_times": ["a search for a fragment's poses with the learned potential PET-MAD (116 atoms): 576 s on 16 vCPUs (Intel Xeon).", "a search for a step's saddles with the learned potential PET-MAD (116 atoms): 521 s on 16 vCPUs (AMD EPYC).", "rev-vdW-DF2 search for a saddle and its ends in our DFT code, with the learned potential PET-MAD choosing the steps (116 atoms): 944 s on 16 vCPUs (AMD EPYC).", "rev-vdW-DF2 relaxation of a slab in our DFT code (108 atoms): 56 s on 16 vCPUs (AMD EPYC).", "rev-vdW-DF2 single point on a slab in our DFT code, with a search for lower electronic states, 3 runs (108 to 116 atoms): 31 to 1,487 s each on 16 vCPUs (AMD EPYC, Intel Xeon).", "r²SCAN+rVV10 single point on a slab in our DFT code, with a search for lower electronic states, 2 runs (108 to 116 atoms): 227 to 524 s each on 16 vCPUs (AMD EPYC, Intel Xeon).", "optB88-vdW single point on a slab in our DFT code, with a search for lower electronic states, 2 runs (108 to 116 atoms): 95 to 112 s each on 16 vCPUs (AMD EPYC, Intel Xeon).", "RPBE single point on a slab in our DFT code, with a search for lower electronic states, 2 runs (108 to 116 atoms): 122 to 130 s each on 16 vCPUs (Intel Xeon).", "searches for saddles and their ends with a learned potential, and not DFT (116 atoms): 42 s on one shared H100.", "rev-vdW-DF2 force constants of an adsorbate by finite differences in our DFT code, 2 runs (116 atoms): 521 to 1,602 s each on 16 vCPUs (AMD EPYC, Intel Xeon)."]}